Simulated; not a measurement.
{"formula": "Cs2TeI6", "space_group": "Fm-3m", "property": "point defect", "of": {"defect": "Nb on Te's site"}, "method": {"name": "HSE06 supercell at one k-point, with the atoms held where r²SCAN+rVV10 left them after a search in PBEsol, and corrected for its size", "program": "VASP 6.6.1, with our DFT code for the band gap and the permittivities, and pydefect 0.10.1 for the correction"}, "notes": ["Charges from +1 to −1 were calculated, in a supercell of 54 atoms whose images lie 14.3 Å apart. There, at one mean-value k-point, away from Γ, VASP relaxed eleven defect structures with PBEsol, and then, with r²SCAN+rVV10, the best at each charge that the defect held. A relaxation stops, often at its first step in the second functional, once it is predicted to gain under 4 meV more in the first or 8 meV in the second, and that gain is counted. One that runs out of steps may have up to 50 meV left. The size correction (after Kumagai and Oba) uses a static permittivity of 9.0.", "Where Nb has a partly filled d or f shell, its levels are less sure, since its structures and spins come from semilocal functionals, and a hybrid too can misplace such a shell.", "Each charge's spin was chosen at a k-point that splits degenerate levels, and in PBEsol unless another came close there, so a higher one may be the true one. Only the nearest neighbours are listed, so longer bonds may be left out.", "The remaining notes are on the crystal's structure and ground state.", "The gap of a halide in r²SCAN+rVV10 is typically 25 to 35% too narrow, by our tests.", "With spin–orbit coupling a gap in r²SCAN+rVV10 is usually too narrow, so it needn't be nearer the real one than the gap without."], "caution": "Some of these results are doubtful; see the notes after them.", "structure": {"cell": {"a": 11.683}, "sites": [["Cs", "8c", 0.25, 0.25, 0.25], ["Te", "4a", 0, 0, 0], ["I", "24e", 0.252, 0, 0]], "relaxed_in": "r²SCAN+rVV10", "starting_structure": "a calculated one from the Materials Project"}, "values": {"host_band_gap_eV": 1.77, "stable_charges": [1, 0, -1], "transition_levels": [{"charges": "+1/0", "above_valence_band_eV": 0.62, "below_conduction_band_eV": 1.15}, {"charges": "0/-1", "above_valence_band_eV": 1.71, "below_conduction_band_eV": 0.06}]}, "ground_state": {"method": "r²SCAN+rVV10", "program": "our DFT code", "energy_above_hull_meV_per_atom": 0, "magnetic_order": "none"}, "notes_on_the_results": {"notes": ["VASP then ran HSE06 on three of the defect's structures and on the perfect cell, with the atoms held. Those are the states that were stable in r²SCAN or might become so, with any other spin that lay lowest in PBEsol but that neither of the two could hold, and the hybrid hasn't tested any other charge. The valence-band top is the perfect cell's highest level, moved by r²SCAN's step from its k-point to the true top, and the gap of 1.8 eV is HSE06's by our DFT code. These values leave out spin–orbit coupling, which narrows the ground state's gap by 0.23 eV.", "As the Fermi level rises through the gap, the defect's charge goes from +1 to 0, then −1. (+1/0) lies 0.62 eV above the valence-band top and 1.15 eV below the conduction-band bottom. (0/−1) lies 1.71 eV above the valence-band top and 0.06 eV below the conduction-band bottom.", "Counting from the valence-band top, the study from r²SCAN+rVV10's energies, in the same gap, has (+1/0) at 0.80 eV.", "At a charge of +1, it has 6 I at 2.78 Å, where Te had 6 I at 2.94 Å. At a charge of 0, with one unpaired electron and 96% of the atoms' spin on one Nb, it has 6 I at 2.83 Å, where Te had 6 I at 2.94 Å. At a charge of −1, with two unpaired electrons and 98% of the atoms' spin on one Nb, it has 6 I at 2.88 Å, where Te had 6 I at 2.94 Å.", "The level (0/−1) lies so near the conduction-band bottom that the charge −1 may not be stable."], "on_the_method": {"known_error": "Twenty donors' levels were 0.13 eV from measured ones on average, but the eight deeper than 0.1 eV were 0.3 off and the worst 1.2."}}, "run_times": {"this_property": ["Our DFT code, r²SCAN single point, 2 runs (9 atoms): 7 s (3×3×3 k-mesh) and 9 s (5×5×5 k-mesh) on 4 vCPUs (Intel Xeon).", "Our DFT code, r²SCAN single point with band energies, 3 runs (9 atoms, 3×3×3 k-mesh): from 9 s (bands at 15 k-points) to 11 s (bands at 22 k-points) on 4 vCPUs (Intel Xeon), summing to 30 s.", "Our DFT code, HSE06 single point (9 atoms, 4×4×4 k-mesh): 51 s on 16 vCPUs (Intel Xeon).", "Our DFT code, r²SCAN single point with band energies (9 atoms, 4×4×4 k-mesh, bands at 4 k-points): 11 s on 4 vCPUs (Intel Xeon).", "Our DFT code, r²SCAN DFPT Γ-point phonons, permittivity and Born charges with their ground state (9 atoms, 4×4×4 k-mesh, further k-points of its own for the field's response): 54 s on 16 vCPUs (Intel Xeon).", "pydefect, finite-size charge corrections, 12 runs: 2 to 3 s each on 4 vCPUs (AMD EPYC), summing to 34 s.", "Its runs, timed or not, include those on the perfect crystal, and the semilocal search for the defect's structures."]}}